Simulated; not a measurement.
{"formula": "MgGa2Se2S2", "space_group": "R-3m", "property": "point defect", "of": {"defect": "S on Se's site"}, "method": {"name": "HSE06 supercell at one k-point, with the atoms held where r²SCAN+rVV10 left them after a search in PBEsol, and corrected for its size", "program": "VASP 6.6.1, with our DFT code for the band gap and the permittivities, and pydefect 0.10.1 for the correction"}, "notes": ["Charges from +2 to −2 were calculated, in a supercell of 49 atoms whose images lie 10.1 Å apart. There, at one mean-value k-point, away from Γ, VASP relaxed 15 defect structures with PBEsol, and then, with r²SCAN+rVV10, the best at each charge that the defect held. A relaxation stops, often at its first step in the second functional, once it is predicted to gain under 4 meV more in the first or 8 meV in the second, and that gain is counted. One that runs out of steps may have up to 50 meV left. The size correction (after Kumagai and Oba) uses a static permittivity of 6.6 to 10.4 by axis.", "An electron that might trap itself beside it wasn't sought. Only the nearest neighbours are listed, so longer bonds may be left out.", "The remaining notes are on the crystal's structure and ground state.", "The gap in r²SCAN+rVV10 is typically 20 to 30% too narrow, by our tests."], "caution": "Some of these results are doubtful; see the notes after them.", "values": {"host_band_gap_eV": 2.38, "stable_charges": null, "transition_levels": [{"charges": "+2/0", "above_valence_band_eV": null, "below_conduction_band_eV": null}]}, "structure": {"cell": {"a": 3.806, "c": 37.604}, "sites": [["Mg", "3a", 0, 0, 0], ["Ga", "6c", 0, 0, 0.2401], ["Se", "6c", 0, 0, 0.1227], ["S", "6c", 0, 0, 0.2982]], "relaxed_in": "r²SCAN+rVV10", "starting_structure": "a calculated one, made by putting other elements into a structure from the Materials Project or the Crystallography Open Database and relaxing it with the learned potential PET-OMat"}, "ground_state": {"method": "r²SCAN+rVV10", "program": "our DFT code", "energy_above_hull_meV_per_atom": 0, "magnetic_order": "none"}, "notes_on_the_results": {"notes": ["VASP then ran HSE06 on two of the defect's structures and on the perfect cell, with the atoms held. Those are the states that were stable in r²SCAN or might become so, and the hybrid hasn't tested any other charge. The valence-band top is the perfect cell's highest level, moved by r²SCAN's step from its k-point to the true top, and the gap of 2.4 eV is HSE06's by our DFT code.", "The study in r²SCAN has these doubts. At a charge of +2, but for the move of the valence-band top to HSE06's, holes are bound hardly more deeply than in the perfect crystal, if at all, and may lie on the host. So that charge isn't counted. Whether a charge more positive than 0 is stable isn't known, since that turns on an energy that this method can't give. The hybrid ran only on its structures, so a level beside a charge of +2 isn't settled here either.", "As the Fermi level rises through the gap, the defect's charge seems to go from +2 to 0. (+2/0) isn't settled, and came out 0.27 eV above the valence-band top and 2.11 eV below the conduction-band bottom. It takes more than one electron at once, and there the charge +1 lies at most 0.27 eV higher (which is what a free hole adds to the charge of 0), so the size of any negative U isn't known. No negative state was found to be stable in the gap.", "Counting from the valence-band top, the study from r²SCAN+rVV10's energies, in the same gap, has (+2/0) at 0.12 eV. Not all of that study's levels are settled.", "At a charge of 0, it has 3 Ga at 2.36 Å, where Se had 3 Ga at 2.46 Å. At a charge of +2, it has 3 Ga at 2.30 to 2.41 Å, where Se had 3 Ga at 2.46 Å, and 2 S atoms have moved 0.9 Å off their sites, and two S have formed a bond of 2.12 Å.", "That near the valence-band top, and at so high a charge, (+2/0) may not lie in the gap at all, given the error of the correction for the cell's size."], "on_the_method": {"known_error": "This sort of defect wasn't checked systematically, but donors' levels deeper than 0.1 eV were 0.3 eV from measured ones on average, and anion vacancies' 0.5 eV."}}, "run_times": {"this_property": ["Our DFT code, r²SCAN single point, 2 runs (7 atoms): 6 s (100 k-points) and 8 s (256 k-points) on 4 vCPUs (AMD EPYC).", "Our DFT code, r²SCAN single point with band energies, 2 runs (7 atoms, 100 k-points): 6 s (bands at 3 k-points) and 10 s (bands at 59 k-points) on 4 vCPUs (AMD EPYC).", "Our DFT code, HSE06 single point with band energies (7 atoms, 100 k-points, bands at 2 k-points): 6.7 min on 16 vCPUs (AMD EPYC).", "Our DFT code, r²SCAN single point with band energies (7 atoms, 128 k-points, bands at 4 k-points): 10 s on 4 vCPUs (Intel Xeon).", "Our DFT code, r²SCAN DFPT Γ-point phonons, permittivity and Born charges with their ground state (7 atoms, 98 k-points, further k-points of its own for the field's response): 14 s on 16 vCPUs (AMD EPYC).", "pydefect, finite-size charge corrections, 14 runs: 2 to 3 s each on 4 vCPUs (AMD EPYC), summing to 33 s.", "Its runs, timed or not, include those on the perfect crystal, and the semilocal search for the defect's structures."]}}